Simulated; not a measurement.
{"formula": "Sb2S3", "space_group": "Pnma", "property": "a first look at the phonon spectrum and its stability", "method": {"name": "harmonic phonons in a learned potential, starting from the crystal as relaxed in r²SCAN+rVV10", "program": "the learned potential PET-OMAD", "settings": {"potential": "PET-OMAD"}, "run_in": "PET-OMAD", "by_quantity": ["standard entropy: PET-OMAD, harmonic, on a structure that the potential relaxed and DFT didn't, at 298 K", "heat capacity: PET-OMAD, harmonic, at constant volume, on a structure that the potential relaxed and DFT didn't, at 298 K", "highest phonon at Γ without LO–TO splitting: PET-OMAD, harmonic, on a structure that the potential relaxed and DFT didn't"], "in_general": "The potential, and not DFT, relaxes the crystal. Force constants come from moving each atom in a supercell. A potential has no electric fields or spins, so the LO–TO splitting is missing. In PET-MAD, 14 of 217 non-magnetic crystals known at room temperature have imaginary modes, and nine in ten of the stable ones' entropies lie within 8% of measured ones (CRC Handbook; Robie and Hemingway, 1995). The potential gives the forces, and no DFT is run. Our own scripts relax the crystal, and find the force constants and frequencies at the calculated wavevectors. phonopy interpolates, and the scripts sum over its modes.", "caveats": ["The potential has no electric fields, so a polar insulator's LO–TO splitting is missing, and the top of its spectrum may be too low. PET-OMAD learned no dispersion forces, so the low modes that move whole layers, chains or molecules are unsure."]}, "notes": ["Harmonic phonons in the learned potential PET-OMAD, which learned PBEsol, from moving each atom in a supercell at least 7 Å across. The potential itself relaxed the crystal, to 23.54 Å³ per atom, and every value here is for that structure, which DFT didn't relax. The potential has no electric fields, so a polar insulator's LO–TO splitting is missing, and the top of its spectrum may be too low. PET-OMAD learned no dispersion forces, so the low modes that move whole layers, chains or molecules are unsure.", "Dispersion: every mode's frequency in cm⁻¹ along three lines from Γ, in the reciprocal axes of the conventional cell, up to the wave that doubles the primitive cell. A point with * is interpolated. On a superlattice under 10 Å across, a low mode with * can be off by half or more, as one was in HfVGe."], "caution": "Some of these results are doubtful; see the notes after them.", "structure": {"cell": {"a": 11.479, "b": 3.842, "c": 11.214}, "sites": [["Sb", "4c", 0.0289, 0.25, 0.1732], ["Sb", "4c", 0.3526, 0.25, 0.965], ["S", "4c", 0.0496, 0.25, 0.6223], ["S", "4c", 0.2046, 0.25, 0.3091], ["S", "4c", 0.376, 0.25, 0.5608]], "relaxed_in": "r²SCAN+rVV10", "starting_structure": "a measured one from the Crystallography Open Database"}, "values": {"has_no_imaginary_phonon_by_a_learned_potential": true, "lowest_optical_phonon_at_Γ_(negative_if_imaginary)_by_a_learned_potential_in_cm⁻¹": 25, "highest_phonon_at_Γ_without_the_LO_shift_by_a_learned_potential_in_cm⁻¹": 318, "lowest_phonon_among_the_waves_that_double_the_cell_(negative_if_imaginary)_by_a_learned_potential_in_cm⁻¹": 18, "most_imaginary_phonon_(negative_or_0_if_there_is_none)_by_a_learned_potential_in_cm⁻¹": 0, "top_of_the_phonon_spectrum_by_a_learned_potential_in_cm⁻¹": 319, "mean_phonon_frequency_by_a_learned_potential_in_cm⁻¹": 164, "ratio_of_the_lowest_phonon_gap's_upper_edge_to_its_lower_(1_if_there_is_no_gap)_by_a_learned_potential": 1, "zero-point_energy_by_a_learned_potential_in_meV_per_atom": 30.4, "vibrational_entropy_at_298_K_by_a_learned_potential_in_J/(K·mol_of_atoms)": 36.2, "harmonic_heat_capacity_at_298_K_by_a_learned_potential_in_J/(K·mol_of_atoms)": 23.4}, "notes_on_the_results": {"notes": ["Stability: no mode is imaginary at the wavevectors that were calculated. Between them the interpolation dips to 12i cm⁻¹ in a few modes, which is probably its own error.", "At Γ the optical modes are at 25, 32, 43, 45, 47, 48, 49, 57, 59, 61, 62, 65, 70, 71, 77, 88, 90, 95, 108, 117, 119, 125, 126, 130, 135, 161, 162, 178, 188, 189, 191, 196, 197, 198, 204, 206, 210, 216, 219, 224, 225, 244, 244, 248, 248, 252, 252, 258, 276, 277, 282, 288, 289, 292, 294, 304 and 318 cm⁻¹. The whole spectrum's top is 319 cm⁻¹.", "On the zone's boundary, where a wave doubles the cell, the lowest mode at each point is 18 cm⁻¹ at q = (1/2, 0, 0), 28 cm⁻¹ at q = (0, 0, 1/2), 29 cm⁻¹ at q = (1/2, 0, 1/2), 48 cm⁻¹ at q = (0, 1/2, 0), 50 cm⁻¹ at q = (1/2, 1/2, 0), 53 cm⁻¹ at q = (0, 1/2, 1/2) and 53 cm⁻¹ at q = (1/2, 1/2, 1/2). The softest has 77% of its kinetic energy on Sb and 23% on S, and moves the atoms mostly along b. Sb moves furthest. Here q is in the reciprocal axes of the conventional cell.", "The spectrum has no gap wider than 6 cm⁻¹.", "The mean frequency is 164 cm⁻¹. By element it is 98 for Sb and 207 for S. At 298 K the root-mean-square displacement along one axis, averaged over all directions, is 0.190 Å for Sb and 0.163 Å for S. No displacement here counts as a value, and each may be far off, since they rest on the longest waves, which the interpolation makes too soft.", "The zero-point energy is 30.4 meV per atom, and the vibrational free energy, with it, is −30 meV per atom at 298 K, −172 at 600 K and −420 at 1000 K. At 298 K the entropy is 36.2 and the heat capacity at constant volume 23.4 J/(K·mol of atoms), which is 94% of 3R. These leave out anharmonicity, thermal expansion and any part of the electrons or spins.", "Along (ζ, 0, 0), ζ = 0: 0 (×3), 25, 32, 43, 45, 47, 48, 49, 57, 59, 61, 62, 65, 70, 71, 77, 88, 90, 95, 108, 117, 119, 125, 126, 130, 135, 161, 162, 178, 188, 189, 191, 196, 197, 198, 204, 206, 210, 216, 219, 224, 225, 244, 244, 248, 248, 252, 252, 258, 276, 277, 282, 288, 289, 292, 294, 304, 318; ζ = 1/4*: 10, 12, 16, 23, 30, 43, 46, 46, 47, 48, 57, 58, 61, 62, 64, 66, 76, 79, 85, 89, 98, 107, 118, 121, 125, 126, 130, 132, 161, 161, 179, 187, 189, 190, 198, 198, 201, 203, 208, 210, 217, 219, 224, 224, 245, 247, 248, 248, 252, 253, 260, 275, 276, 278, 290, 291, 293, 294, 308, 319; ζ = 1/2: 18 (×2), 23 (×2), 34 (×2), 46 (×2), 47 (×2), 58 (×2), 62 (×2), 64 (×2), 81 (×2), 85 (×2), 103 (×2), 121 (×2), 126 (×2), 128 (×2), 161 (×2), 183 (×2), 189 (×2), 200 (×2), 202 (×2), 210 (×2), 218 (×2), 224 (×2), 247 (×2), 249 (×2), 254 (×2), 267 (×2), 277 (×2), 291 (×2), 294 (×2), 316 (×2).", "Along (0, ζ, 0), ζ = 0: as above; ζ = 1/4*: 24, 27, 32, 39, 42, 51, 60, 62, 63, 70, 78, 79, 80, 82, 87, 91, 92, 93, 100, 102, 111, 117, 118, 120, 126, 131, 150, 151, 173, 174, 177, 181, 187, 191, 205, 207, 207, 209, 211, 214, 217, 220, 221, 225, 235, 235, 236, 238, 238, 247, 250, 252, 264, 274, 278, 287, 287, 292, 295, 299; ζ = 1/2: 48 (×2), 50 (×2), 57 (×2), 65 (×2), 71 (×2), 72 (×2), 77 (×2), 79 (×2), 97 (×2), 97 (×2), 123 (×2), 125 (×2), 131 (×2), 134 (×2), 158 (×2), 173 (×2), 194 (×2), 200 (×2), 217 (×2), 218 (×2), 220 (×2), 225 (×2), 230 (×2), 236 (×2), 241 (×2), 248 (×2), 272 (×2), 281 (×2), 292 (×2), 294 (×2).", "Along (0, 0, ζ), ζ = 0: as above; ζ = 1/4*: 6, 18, 19, 26, 27, 41, 46, 47, 52, 52, 54, 54, 63, 64, 64, 70, 72 (×2), 90, 97, 110, 110, 115, 120, 126, 131, 141, 145, 163, 164, 180, 188, 188, 189, 197, 200, 206, 208, 209, 210, 217, 219, 225, 225, 244, 245, 248, 251, 255, 256, 262, 272, 275, 285, 285, 291, 296, 301, 311, 316; ζ = 1/2: 28 (×2), 28 (×2), 39 (×2), 47 (×2), 48 (×2), 52 (×2), 63 (×2), 65 (×2), 71 (×2), 93 (×2), 111 (×2), 125 (×2), 130 (×2), 153 (×2), 166 (×2), 185 (×2), 189 (×2), 197 (×2), 210 (×2), 214 (×2), 218 (×2), 225 (×2), 246 (×2), 251 (×2), 258 (×2), 271 (×2), 288 (×2), 293 (×2), 297 (×2), 312 (×2)."], "on_the_method": {"caveats": ["Stability: no mode is imaginary at the wavevectors that were calculated. Between them the interpolation dips to 12i cm⁻¹ in a few modes, which is probably its own error."]}}, "run_times": {"this_calculation": ["The learned potential PET-OMAD, relaxation, and finite-displacement phonons in a supercell (160 atoms, 120 displacements): 55 s on 4 vCPUs (AMD EPYC).", "phonopy, phonon spectrum and thermal properties from given force constants (20 atoms): 2 s on 4 vCPUs (Intel Xeon).", "phonopy, phonon dispersion from given force constants (20 atoms): 2 s on 4 vCPUs (Intel Xeon).", "Together these used 3.9 vCPU-minutes."]}}